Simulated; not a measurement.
{"material": "amorphous Pr₀.₆Al₀.₄O₁.₅ on Si", "family": "amorphous insulators on silicon, germanium and other cubic channels", "design": {"channel": "Si", "host": "Pr", "guest": "Al", "share": 0.4, "nitrogen": 0}, "what": "one cell of amorphous Pr₀.₆Al₀.₄O₁.₅", "formula": "Al16Pr24O60", "method": "Quenched from the melt with the learned potential PET-MAD, which also gave the vibrations, and relaxed with its cell in r²SCAN (our DFT code). The gap with vibrations is from one snapshot, so its difference from the gap at rest is noisy. A gap is at Γ. It passes over one filled level for every 20 anions, and up to as many empty ones that are spread over fewer than ten atoms. The optical permittivity is from r²SCAN in VASP.", "check_against_measurements": {"summary": "This method failed its check, against internal photoemission from one group on 12 channels and photoemission from seven groups on silicon. Between channels, a change in the insulator's conduction edge over the channel's valence edge was 0.68 eV off (root mean square), where 0.5 was allowed and predicting no change gives 0.70. A change of insulator was 0.69 eV off for electrons, against 0.64, and 0.87 for holes, against 0.92. Without silica, both were about twice as far off as predicting no change. Against internal photoemission, the conduction edges of insulators other than silica lay 0.5 eV too low on silicon, on average, and 0.5 eV too high on germanium. Barriers for holes were 0.7 eV too high on average, and Al₂O₃'s and HfO₂'s on silicon 0.9 to 2.3 eV too high. Nine of the alloy channels weren't compared, SiGe among them. The channel's gap, which the barrier for electrons subtracts, is unchecked, as are the density, the permittivity and the bonds.", "properties": {}}, "known_limit": "Where our DFT code holds a lanthanide's 4f shell in the core, it uses pslibrary's PAW files with an added f projector. That projector was set by agreement with VASP, so a repeat in VASP isn't wholly independent.", "caveats": ["The learned potential treated Pr as La. DFT has Pr with its 4f shell in the core, so the edges leave out any 4f levels.", "By our own rule, a cell is partly crystallised if its cations' strongest Bragg peak is over half a perfect crystal's. Glassy ones have 0.15 to 0.4 of it, and some lie between.", "The hybrid's gaps of these glasses can miss those of real films by about 2 eV either way. Silica's is 9.9 eV against a measured 8.9 (Afanas'ev and Stesmans, 2000)."], "quench_ps": 13.8, "partly_crystallised": false, "density_g_cm3": 5.533, "optical_permittivity_zz": 3.732, "gap_ev": {"r2scan": 4.162, "hse06": 5.142, "dielectric_dependent_pbe0": 6.038, "dielectric_dependent_pbe0_with_vibrations": 5.766}, "cations": {"Al": {"anions_around": 4.25, "median_bond_angstrom": 1.782}, "Pr": {"anions_around": 7.292, "median_bond_angstrom": 2.477}}, "largest_force_left_ev_angstrom": 0.026, "structure_from_learned_potential": {"lattice_angstrom": [[11.403, 0.0, 0.0], [0.0, 11.403, 0.0], [0.0, 0.0, 11.403]], "sites_fractional": [["O", 0.2514, 0.4455, 0.4805], ["Pr", 0.9441, 0.0691, 0.9589], ["O", 0.9438, 0.9719, 0.7766], ["O", 0.0099, 0.4493, 0.8138], ["Pr", 0.6448, 0.2408, 0.9872], ["Pr", 0.8618, 0.4709, 0.0537], ["O", 0.9005, 0.1562, 0.5996], ["Pr", 0.3353, 0.333, 0.0893], ["O", 0.9371, 0.9192, 0.5583], ["O", 0.3841, 0.5588, 0.1233], ["Al", 0.0482, 0.5937, 0.7803], ["O", 0.1515, 0.0066, 0.3115], ["Pr", 0.1357, 0.6305, 0.5127], ["O", 0.632, 0.7165, 0.1022], ["O", 0.3124, 0.3103, 0.743], ["Al", 0.1989, 0.2112, 0.7227], ["Al", 0.8071, 0.0228, 0.2478], ["Pr", 0.3353, 0.087, 0.2809], ["O", 0.0375, 0.6785, 0.9066], ["Al", 0.8737, 0.1826, 0.4482], ["O", 0.4274, 0.892, 0.5937], ["O", 0.7504, 0.0631, 0.9504], ["Pr", 0.5583, 0.566, 0.9912], ["Al", 0.3726, 0.0325, 0.6188], ["O", 0.8831, 0.8873, 0.2964], ["O", 0.5379, 0.1183, 0.3506], ["O", 0.5485, 0.6615, 0.3345], ["O", 0.3149, 0.1022, 0.4916], ["O", 0.2023, 0.8462, 0.5485], ["Pr", 0.9239, 0.3596, 0.6461], ["Pr", 0.0559, 0.2254, 0.1926], ["O", 0.1449, 0.2538, 0.5828], ["Al", 0.4096, 0.4079, 0.8074], ["O", 0.9565, 0.2921, 0.0047], ["O", 0.8113, 0.3199, 0.4384], ["O", 0.3895, 0.6666, 0.5283], ["O", 0.7534, 0.4532, 0.645], ["O", 0.0169, 0.4416, 0.4674], ["O", 0.9987, 0.7257, 0.4011], ["Pr", 0.4029, 0.299, 0.5443], ["Pr", 0.601, 0.961, 0.4638], ["Al", 0.8636, 0.0193, 0.656], ["Al", 0.66, 0.389, 0.7484], ["O", 0.6715, 0.234, 0.7672], ["O", 0.676, 0.4235, 0.1228], ["O", 0.9621, 0.654, 0.6681], ["Pr", 0.4457, 0.7868, 0.193], ["O", 0.4979, 0.2197, 0.1528], ["Pr", 0.1079, 0.8501, 0.7344], ["Pr", 0.4115, 0.7233, 0.7301], ["O", 0.4732, 0.9889, 0.1202], ["O", 0.1853, 0.637, 0.7252], ["O", 0.6669, 0.9405, 0.2302], ["O", 0.2613, 0.8358, 0.8479], ["O", 0.468, 0.3474, 0.9367], ["O", 0.5165, 0.418, 0.6931], ["O", 0.5036, 0.1164, 0.6263], ["Pr", 0.6395, 0.8919, 0.9786], ["Al", 0.3393, 0.8082, 0.4692], ["O", 0.7868, 0.072, 0.3976], ["O", 0.2413, 0.146, 0.0838], ["O", 0.7749, 0.5371, 0.3695], ["Al", 0.579, 0.0769, 0.2025], ["O", 0.4707, 0.7701, 0.9427], ["O", 0.3867, 0.5521, 0.8556], ["Pr", 0.0844, 0.8375, 0.224], ["O", 0.2512, 0.0624, 0.7155], ["Al", 0.071, 0.3445, 0.9131], ["Pr", 0.3361, 0.9879, 0.9591], ["O", 0.2637, 0.8238, 0.0996], ["Pr", 0.1144, 0.0479, 0.4985], ["O", 0.715, 0.1526, 0.181], ["O", 0.9328, 0.398, 0.2304], ["O", 0.8013, 0.7746, 0.9066], ["Pr", 0.6498, 0.3192, 0.2942], ["O", 0.006, 0.8819, 0.0288], ["O", 0.5141, 0.4133, 0.4224], ["Al", 0.1405, 0.3354, 0.4445], ["O", 0.2597, 0.7213, 0.3464], ["Pr", 0.7499, 0.7117, 0.2591], ["O", 0.4179, 0.8989, 0.3649], ["O", 0.9045, 0.6666, 0.1139], ["O", 0.2252, 0.2882, 0.314], ["O", 0.6109, 0.6858, 0.6947], ["O", 0.7499, 0.7827, 0.4814], ["Pr", 0.2498, 0.6565, 0.9774], ["Al", 0.9303, 0.7555, 0.9899], ["Pr", 0.3726, 0.5473, 0.34], ["Al", 0.8918, 0.4387, 0.3714], ["O", 0.0177, 0.2095, 0.3977], ["Al", 0.8935, 0.8301, 0.4403], ["O", 0.7021, 0.4386, 0.8891], ["O", 0.7118, 0.9926, 0.6732], ["O", 0.1731, 0.4188, 0.9986], ["O", 0.5232, 0.0369, 0.8594], ["Pr", 0.621, 0.5776, 0.5152], ["Al", 0.6072, 0.0945, 0.7412], ["O", 0.0893, 0.219, 0.8266], ["Pr", 0.7884, 0.7603, 0.7047], ["O", 0.9329, 0.0743, 0.1697]]}, "structure_after_r2scan": {"lattice_angstrom": [[11.176, -0.04, 0.387], [-0.04, 10.839, 0.215], [0.387, 0.215, 11.843]], "sites_fractional": [["O", 0.2496, 0.4403, 0.4851], ["Pr", 0.9446, 0.062, 0.9531], ["O", 0.9752, 0.0213, 0.7555], ["O", 0.035, 0.4, 0.8055], ["Pr", 0.6556, 0.2554, 0.9778], ["Pr", 0.8984, 0.4772, 0.0677], ["O", 0.8777, 0.1503, 0.5896], ["Pr", 0.3388, 0.3395, 0.085], ["O", 0.9161, 0.8932, 0.5796], ["O", 0.3784, 0.5548, 0.1258], ["Al", 0.0639, 0.5589, 0.7849], ["O", 0.1396, 0.0129, 0.327], ["Pr", 0.1374, 0.6291, 0.5235], ["O", 0.6462, 0.7356, 0.0724], ["O", 0.3009, 0.3141, 0.7415], ["Al", 0.1851, 0.2045, 0.7308], ["Al", 0.8049, 0.0223, 0.2433], ["Pr", 0.3347, 0.0961, 0.2894], ["O", 0.0286, 0.6272, 0.9143], ["Al", 0.8674, 0.1958, 0.4501], ["O", 0.4343, 0.8891, 0.5844], ["O", 0.7471, 0.0688, 0.9337], ["Pr", 0.561, 0.5783, 0.978], ["Al", 0.3677, 0.0307, 0.61], ["O", 0.8582, 0.8853, 0.3257], ["O", 0.5408, 0.1306, 0.3369], ["O", 0.5487, 0.6568, 0.3105], ["O", 0.3116, 0.1162, 0.4925], ["O", 0.2067, 0.8444, 0.5532], ["Pr", 0.9142, 0.3703, 0.6434], ["Pr", 0.0578, 0.2039, 0.2044], ["O", 0.1206, 0.2533, 0.5995], ["Al", 0.3981, 0.4081, 0.8092], ["O", 0.9577, 0.2743, 0.0173], ["O", 0.8035, 0.3404, 0.4505], ["O", 0.4118, 0.6594, 0.5273], ["O", 0.7405, 0.4968, 0.6381], ["O", 0.0164, 0.4511, 0.4635], ["O", 0.9969, 0.7234, 0.4128], ["Pr", 0.401, 0.3087, 0.5533], ["Pr", 0.5983, 0.9674, 0.4516], ["Al", 0.8551, 0.0129, 0.6699], ["Al", 0.6485, 0.4109, 0.7401], ["O", 0.6693, 0.25, 0.7499], ["O", 0.7006, 0.4332, 0.105], ["O", 0.9669, 0.5914, 0.6766], ["Pr", 0.4445, 0.7934, 0.1863], ["O", 0.5119, 0.2391, 0.1475], ["Pr", 0.113, 0.8564, 0.7546], ["Pr", 0.4074, 0.7116, 0.7236], ["O", 0.4676, 0.0017, 0.1239], ["O", 0.1903, 0.6353, 0.722], ["O", 0.659, 0.9382, 0.2428], ["O", 0.2795, 0.8308, 0.8421], ["O", 0.4669, 0.3386, 0.9236], ["O", 0.5043, 0.4426, 0.6909], ["O", 0.5021, 0.1207, 0.6201], ["Pr", 0.6364, 0.886, 0.9186], ["Al", 0.3467, 0.8025, 0.4693], ["O", 0.7838, 0.1084, 0.3691], ["O", 0.2393, 0.1471, 0.1071], ["O", 0.7795, 0.5529, 0.347], ["Al", 0.5807, 0.0816, 0.1923], ["O", 0.4414, 0.785, 0.9827], ["O", 0.3749, 0.553, 0.8685], ["Pr", 0.0692, 0.8439, 0.2412], ["O", 0.2382, 0.0517, 0.7014], ["Al", 0.0845, 0.321, 0.9274], ["Pr", 0.3278, 0.9864, 0.973], ["O", 0.2433, 0.8268, 0.1213], ["Pr", 0.1025, 0.0431, 0.5187], ["O", 0.7276, 0.147, 0.1592], ["O", 0.9384, 0.392, 0.2396], ["O", 0.8398, 0.7915, 0.8757], ["Pr", 0.6677, 0.317, 0.2814], ["O", 0.0549, 0.875, 0.9586], ["O", 0.5189, 0.4051, 0.4099], ["Al", 0.1356, 0.3337, 0.444], ["O", 0.2676, 0.7109, 0.3613], ["Pr", 0.7418, 0.7268, 0.2338], ["O", 0.421, 0.9042, 0.365], ["O", 0.9235, 0.6993, 0.1129], ["O", 0.2265, 0.3063, 0.3072], ["O", 0.6003, 0.7068, 0.797], ["O", 0.7283, 0.7638, 0.508], ["Pr", 0.2454, 0.6663, 0.9918], ["Al", 0.9491, 0.7552, 0.971], ["Pr", 0.3691, 0.5299, 0.3279], ["Al", 0.8961, 0.4531, 0.3716], ["O", 0.0211, 0.2153, 0.4064], ["Al", 0.8756, 0.8131, 0.458], ["O", 0.7017, 0.4556, 0.8688], ["O", 0.7021, 0.984, 0.7022], ["O", 0.1614, 0.4194, 0.0107], ["O", 0.5046, 0.0474, 0.8546], ["Pr", 0.6142, 0.5752, 0.4872], ["Al", 0.5964, 0.1051, 0.7363], ["O", 0.13, 0.1803, 0.8724], ["Pr", 0.7861, 0.7034, 0.7053], ["O", 0.9465, 0.0248, 0.1605]]}, "run_times": ["r²SCAN and HSE06 on the channel's crystal in our DFT code (8 atoms): 26 s on 16 vCPUs (Intel Xeon).", "melt, quench and vibrations of the glass with PET-MAD, 6 runs (100 atoms): 1,958 to 5,308 s each on 4 vCPUs (AMD EPYC).", "r²SCAN relaxation of the glass in our DFT code, 6 runs (100 atoms): 185 to 759 s each on 16 vCPUs (AMD EPYC, Intel Xeon).", "levels of the glass in our DFT code, once with HSE06 and twice with dielectric-dependent PBE0, 6 runs (100 atoms): 222 to 476 s each on 16 vCPUs (AMD EPYC, Intel Xeon).", "melt and quench of the insulator on the channel with PET-MAD, 10 runs (219 atoms): 736 to 1,455 s each on 16 vCPUs (AMD EPYC, Intel Xeon).", "r²SCAN relaxation of the stack in our DFT code, 10 runs (219 atoms): 156 to 563 s each on 16 vCPUs (AMD EPYC, Intel Xeon)."]}